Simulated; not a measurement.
{"material": "amorphous Al₂₅Pb₁₆Si₇Te₅₂ oxide", "family": "optical oxide films and glasses", "design": {"base": "Te", "second": "Al", "second_percent": 25, "third": "Si", "third_percent": 7, "fourth": "Pb", "fourth_percent": 16}, "nominal_atomic_percent": {"Al": 9.21, "O": 63.17, "Pb": 5.89, "Si": 2.58, "Te": 19.15}, "method": "One cell of this glass, which learned potentials quenched from the melt and DFT then relaxed. One cell's values scatter about the glass's. Springs kept the hot anions from pairing. So fast a quench leaves more disorder than a real glass has, and the composition may really crystallise or unmix. VASP then calculated the cells in r²SCAN+rVV10 at one k-point, without spin. A cell counts as relaxed if no force is over 0.15 eV/Å. A learned potential proposes how the ions follow a strain or a field, and directions in which it slides are pinned. That can leave one cell's modulus a fifth too high. The moduli are Voigt's averages, an upper bound. Neighbours are counted within 1.32 times the cation's usual distance to its three nearest anions, and their means are over the cations. The mean bond length averages each kind of bond's median. The formation energy is from the elements' crystals and molecules, whose runs had their own cutoff and k-meshes, with no correction. The electrons' responses are plain r²SCAN's. The spectrum is of independent electrons on a finer mesh, with the empty bands raised by HSE06's shift. Tauc's line is fitted where α is 30,000 to 200,000 per cm, and no gap is given where it ends well below the cells' lowest transitions. The index is at 633 nm, from ε∞ in a finite field, with that spectrum's dispersion.", "check_against_measurements": {"summary": "Against measurements on dense films and bulk glasses of oxides and oxynitrides, this method's mean error, and its root-mean-square error in a change, were: density 1% low and 5% (45 cases); Young's modulus 18% low and 21% (29 cases); index 1% high and 3% (34 cases); dielectric constant κ 3% low and 37% (76 cases); Tauc gap 13% low and 23% (31 cases, and 1 with no value). Over amorphous materials of all sorts, they were 1% high and 2% for 50 bond lengths, and 1% high and 13% for 53 coordination numbers. No formation energy or thermal conductivity was compared.", "properties": {"density": {"bar": "met", "least_change_taken_as_resolved": "12%"}, "Young's modulus": {"bar": "missed, with an error in a change of 21% (23% among films), against a bar of 11% and 64% for predicting no change", "least_change_taken_as_resolved": "26%"}, "refractive index": {"bar": "missed, with an error in a change of 4.1% among films, against a bar of 3.5% and 19% for predicting no change", "least_change_taken_as_resolved": "7%"}, "dielectric constant κ": {"bar": "missed, with an error in a change of 37% (45% among films), against a bar of 15% and 90% for predicting no change", "least_change_taken_as_resolved": "57%"}, "Tauc gap": {"bar": "missed, with an error in a change of 23%, against a bar of 9% and 39% for predicting no change", "least_change_taken_as_resolved": "26%"}, "mean bond length": {"bar": "missed, with an error in a change of 2.7% among films, against a bar of 2% and 22% for predicting no change", "least_change_taken_as_resolved": "4%"}, "mean coordination number": {"bar": "missed, with an error in a change of 13% (15% among films), against a bar of 10% and 69% for predicting no change", "least_change_taken_as_resolved": "17%"}}}, "atoms_in_the_cell": {"Al": 10, "O": 65, "Pb": 6, "Si": 2, "Te": 20}, "density_g_per_cm3": 5.442, "youngs_modulus_gpa": 60.209, "mean_coordination": 4.395, "mean_bond_length_angstrom": 2.014, "formation_energy_ev_per_atom": -1.743, "static_dielectric_constant": 17.051, "refractive_index": 2.057, "tauc_gap_ev": 3.606, "bulk_modulus_gpa": 37.564, "shear_modulus_gpa": 24.418, "electronic_dielectric_constant": 4.014, "hse06_gap_between_levels_at_gamma_ev": 3.437, "failures": [], "structure_from_the_learned_potential": {"cubic_cell_side_angstrom": 11.536, "positions_angstrom": {"Al": [[5.396, 1.591, 5.158], [4.918, 4.602, 5.12], [7.007, 2.05, 9.854], [6.877, 4.854, 10.526], [4.419, 6.88, 8.589], [7.383, 10.487, 8.928], [8.304, 8.825, 1.915], [0.15, 4.511, 6.609], [9.038, 5.572, 8.475], [9.805, 2.589, 7.945]], "O": [[0.506, 2.822, 6.112], [4.392, 6.799, 0.536], [0.683, 6.258, 6.42], [10.966, 1.844, 0.127], [2.704, 8.728, 1.589], [10.96, 7.571, 11.089], [9.965, 8.544, 2.515], [2.722, 4.895, 1.06], [10.745, 4.718, 4.965], [1.486, 4.345, 7.925], [6.984, 5.407, 0.703], [4.621, 2.098, 0.662], [2.886, 7.435, 7.646], [1.907, 8.264, 10.549], [4.439, 8.337, 9.664], [11.155, 1.754, 8.753], [10.215, 4.387, 7.752], [5.388, 1.402, 9.591], [1.079, 6.894, 1.403], [6.922, 0.804, 1.418], [8.857, 10.274, 8.022], [8.348, 5.69, 3.11], [0.031, 4.122, 2.163], [4.63, 1.819, 3.469], [1.097, 11.37, 10.271], [6.715, 0.429, 4.769], [5.995, 6.35, 9.913], [9.484, 7.225, 8.883], [0.253, 10.394, 3.482], [5.282, 10.775, 0.143], [6.835, 7.905, 2.36], [8.053, 10.01, 3.368], [10.47, 2.15, 3.671], [8.566, 4.993, 10.043], [6.097, 9.083, 5.309], [11.448, 9.175, 8.2], [3.491, 5.501, 9.319], [7.101, 3.018, 11.341], [7.681, 5.597, 7.309], [1.71, 5.518, 3.915], [6.152, 3.285, 5.063], [10.007, 9.429, 5.578], [3.539, 0.376, 8.17], [1.792, 1.257, 4.467], [9.579, 1.945, 6.305], [1.928, 8.388, 5.058], [5.489, 1.854, 7.037], [5.91, 6.196, 4.926], [0.322, 4.803, 10.915], [7.474, 0.183, 10.345], [8.348, 2.218, 8.783], [2.757, 0.217, 1.466], [2.449, 3.074, 10.338], [5.541, 7.508, 7.368], [6.046, 10.945, 7.983], [8.518, 7.67, 0.29], [4.367, 4.613, 3.384], [5.056, 4.733, 6.957], [8.285, 2.759, 2.245], [3.44, 3.425, 5.336], [6.22, 3.785, 9.196], [4.067, 0.353, 5.537], [1.5, 11.066, 6.581], [7.875, 10.082, 0.748], [7.313, 8.905, 9.71]], "Pb": [[2.323, 9.826, 8.616], [9.696, 5.481, 0.486], [9.651, 0.942, 1.959], [8.606, 3.617, 4.427], [2.655, 10.688, 3.568], [0.859, 6.553, 9.249]], "Si": [[5.12, 0.695, 8.169], [6.861, 11.189, 0.252]], "Te": [[3.175, 3.067, 3.476], [3.744, 0.584, 11.486], [11.163, 1.401, 5.236], [2.423, 6.795, 5.862], [6.425, 2.671, 1.582], [3.053, 6.719, 1.895], [5.707, 7.936, 10.977], [6.663, 3.734, 7.286], [6.306, 10.347, 3.899], [10.548, 10.425, 7.191], [9.334, 8.498, 10.297], [11.094, 8.781, 4.053], [6.618, 6.029, 2.491], [1.351, 3.68, 0.43], [3.103, 3.768, 8.682], [6.853, 7.365, 6.113], [2.549, 1.097, 6.432], [0.958, 8.668, 0.55], [11.45, 5.539, 3.402], [10.95, 0.598, 10.248]]}}, "structure_relaxed_by_dft": {"cubic_cell_side_angstrom": 11.634, "positions_angstrom": {"Al": [[5.476, 1.508, 5.229], [5.055, 4.51, 5.13], [7.111, 2.028, 9.925], [7.015, 4.841, 10.65], [4.178, 7.164, 8.549], [7.405, 10.518, 9.001], [8.366, 8.889, 1.9], [0.134, 4.591, 6.655], [9.105, 5.616, 8.576], [9.914, 2.658, 8.042]], "O": [[0.514, 2.89, 6.191], [4.431, 6.794, 0.453], [0.611, 6.364, 6.499], [10.94, 1.811, 0.153], [2.789, 8.758, 1.52], [11.042, 7.669, 11.207], [10.041, 8.711, 2.477], [2.75, 4.914, 1.111], [10.889, 4.773, 4.977], [1.49, 4.461, 7.966], [7.113, 5.312, 0.773], [4.707, 2.066, 0.703], [2.684, 7.713, 7.697], [1.889, 8.363, 10.584], [4.541, 8.408, 9.737], [11.265, 1.89, 8.905], [10.29, 4.463, 7.802], [5.484, 1.404, 9.679], [1.169, 6.937, 1.321], [7.092, 0.823, 1.371], [8.833, 10.284, 8.012], [8.444, 5.766, 3.129], [0.173, 4.165, 2.212], [4.663, 1.736, 3.548], [1.044, 11.568, 10.393], [6.711, 0.248, 4.865], [6.208, 6.359, 10.096], [9.583, 7.258, 9.014], [0.185, 10.524, 3.595], [5.372, 10.891, 0.186], [6.915, 7.922, 2.303], [8.041, 10.016, 3.385], [10.552, 2.218, 3.759], [8.707, 4.984, 10.151], [6.094, 8.981, 5.263], [11.463, 9.345, 8.258], [3.512, 5.678, 9.251], [7.194, 3.003, 11.42], [7.71, 5.618, 7.448], [1.701, 5.735, 4.003], [6.26, 3.17, 5.073], [10.067, 9.344, 5.627], [3.567, 0.472, 8.251], [1.83, 1.312, 4.561], [9.7, 2.023, 6.393], [1.727, 8.575, 5.152], [5.606, 1.808, 7.106], [6.057, 6.109, 4.99], [0.337, 4.886, 11.031], [7.549, 0.135, 10.403], [8.471, 2.203, 8.877], [2.864, 0.166, 1.513], [2.539, 3.306, 10.41], [5.366, 7.411, 7.299], [6.029, 10.983, 8.107], [8.588, 7.708, 0.273], [4.51, 4.542, 3.377], [5.156, 4.632, 6.969], [8.393, 2.786, 2.28], [3.498, 3.462, 5.333], [6.355, 3.784, 9.271], [4.063, 0.362, 5.641], [1.447, 11.364, 6.753], [7.964, 10.148, 0.733], [7.366, 8.932, 9.785]], "Pb": [[2.184, 10.118, 8.729], [9.835, 5.518, 0.488], [9.773, 0.928, 2.044], [8.688, 3.701, 4.467], [2.623, 10.866, 3.67], [0.765, 6.691, 9.303]], "Si": [[5.168, 0.693, 8.264], [6.964, 11.273, 0.24]], "Te": [[3.287, 3.04, 3.485], [3.84, 0.561, 0.004], [11.26, 1.478, 5.322], [2.296, 6.987, 5.903], [6.584, 2.672, 1.574], [3.134, 6.775, 1.827], [5.807, 7.938, 11.023], [6.749, 3.722, 7.374], [6.302, 10.318, 3.928], [10.496, 10.472, 7.172], [9.415, 8.549, 10.41], [11.153, 8.863, 4.035], [6.717, 6.061, 2.498], [1.394, 3.758, 0.411], [3.114, 3.921, 8.717], [6.828, 7.332, 6.219], [2.593, 1.205, 6.519], [1.03, 8.724, 0.544], [11.573, 5.597, 3.413], [10.976, 0.653, 10.307]]}}, "run_times": ["melt and quench on the learned potential PET-MAD-S 1.6 (with VASP's single points, to correct its pressure), 6 runs (98 to 103 atoms): 4,044 to 4,830 s each on 4 vCPUs (Intel Xeon).", "r²SCAN+rVV10 relaxation in VASP, 6 runs (98 to 103 atoms): 475 to 1,929 s each on 16 vCPUs (AMD EPYC, Intel Xeon).", "r²SCAN response to a field in VASP, 4 runs (98 to 103 atoms): 609 to 1,631 s each on 16 vCPUs (AMD EPYC, Intel Xeon).", "r²SCAN response to a field in VASP (again, by damped steps, as the Born charges had missed their sum rule), 3 runs (100 to 103 atoms): 1,778 to 2,559 s each on 16 vCPUs (AMD EPYC, Intel Xeon).", "r²SCAN+rVV10 force constants in VASP, 4 runs (98 to 103 atoms): 415 to 801 s each on 16 vCPUs (AMD EPYC, Intel Xeon).", "r²SCAN+rVV10 elastic constants in VASP, 6 runs (98 to 103 atoms): 687 to 1,783 s each on 16 vCPUs (AMD EPYC).", "HSE06 levels in VASP, 4 runs (98 to 103 atoms): 268 to 315 s each on 16 vCPUs (AMD EPYC, Intel Xeon).", "r²SCAN optical spectrum in VASP, 4 runs (98 to 103 atoms): 657 to 753 s each on 16 vCPUs (AMD EPYC, Intel Xeon)."]}